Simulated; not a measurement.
{"formula": "SrIrAl5", "space_group": "P4/mmm", "property": "Mössbauer parameters", "of": {"nucleus": "193Ir"}, "method": {"name": "r²SCAN", "program": "dft", "known_error": "These runs use's own PAW data, which differ from the ground state's."}, "notes": ["Spin–orbit coupling is left out, which can move the gradients at and beside Ir. In our tests it moved some heavy elements' by next to nothing, and Bi's in Bi₂Se₃ by over half."], "structure": {"cell": {"a": 4.376, "c": 7.061}, "sites": [["Sr", "1a", 0, 0, 0], ["Ir", "1b", 0, 0, 0.5], ["Al", "1c", 0.5, 0.5, 0], ["Al", "4i", 0, 0.5, 0.3127]], "relaxed_in": "r²SCAN", "starting_structure": "a calculated one from the Alexandria database"}, "values": {"sites": {"Ir": {"isomer_shift_mm_per_s": 0.71, "quadrupole_splitting_mm_per_s": 0.34, "Vzz_1e21_V_per_m2": 2.23, "asymmetry": 0, "Vzz_axis": "along c"}}}, "ground_state": {"method": "r²SCAN", "program": "dft", "energy_above_hull_meV_per_atom": 141, "magnetic_order": "none"}, "notes_on_the_results": {"notes": ["The parameters are for atoms at rest. Velocities are for the γ ray of 73 keV. The splitting has the sign of eQVzz, for the ground level's tabulated quadrupole moment Q of +751 mb (Stone, IAEA, INDC(NDS)-0833, 2021).", "By Löwdin's projections in the DFT code, Ir's d orbitals hold 8.18 electrons, and dxy + dx²−y² − (dxz + dyz)/2 − dz² is −0.06, with z along the axis of Vzz. These counts move charge from anions to cations, so they compare only between sites with like neighbours, and to about 0.03 electron. A positive imbalance makes Vzz more positive, but uneven p orbitals, which aren't counted, often outweigh it.", "The isomer shift is against Ir metal, from the density at the nucleus by a straight line that is fitted to the measured shifts of 7 sites. So few sites make the known error itself unsure, and five of them are complex ions, which we calculated in salts of our own choice."]}, "run_times": {"this_property": ["r²SCAN single point with electric field gradients (7 atoms, 2,704 k-points): 40 s on 4 vCPUs (Intel Xeon).", "r²SCAN single point with electric field gradients on a coarser k-mesh as a check (7 atoms, 1,440 k-points): 76 s on 4 vCPUs (Intel Xeon).", "r²SCAN single point (7 atoms, 640 k-points): 16 s on 4 vCPUs (Intel Xeon).", "Together these used 8.8 vCPU-minutes."]}}